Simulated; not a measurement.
{"formula": "SrGa2Ge2O8", "space_group": "P2_1/c", "property": "electric field gradients and quadrupole couplings", "method": {"name": "r²SCAN", "program": "dft", "known_error": "In our tests on 74 crystals, 83 quadrupole couplings of various elements lay typically 10% from the measured ones, and within 25% four times in five, though small ones can be far off."}, "notes": ["The gradients are for atoms at rest. Vzz is the tensor's principal value of largest size. A coupling is the size of eQVzz/h, for the isotope's tabulated quadrupole moment Q (Stone, IAEA, INDC(NDS)-0833, 2021). A site's number counts its element's sites in the structure's order.", "The remaining notes are on the crystal's structure and ground state.", "The gap in r²SCAN is typically 20 to 30% too narrow, by our tests."], "caution": "Some of these results are doubtful; see the notes after them.", "structure": {"cell": {"a": 8.592, "b": 9.694, "c": 9.214, "beta": 90.51}, "sites": [["Sr", "4e", 0.2499, 0.0869, 0.1152], ["Ga", "4e", 0.069, 0.6934, 0.0532], ["Ga", "4e", 0.4329, 0.0762, 0.7348], ["Ge", "4e", 0.0618, 0.0799, 0.7428], ["Ge", "4e", 0.4411, 0.6986, 0.0575], ["O", "4e", 0.0166, 0.0789, 0.3089], ["O", "4e", 0.0666, 0.6271, 0.6183], ["O", "4e", 0.0697, 0.1976, 0.6001], ["O", "4e", 0.2448, 0.075, 0.8292], ["O", "4e", 0.2614, 0.6348, 0.0022], ["O", "4e", 0.4243, 0.1981, 0.5843], ["O", "4e", 0.433, 0.6296, 0.6174], ["O", "4e", 0.4809, 0.0917, 0.3055]], "relaxed_in": "r²SCAN", "starting_structure": "a measured one from the Crystallography Open Database"}, "values": {"sites": {"Sr": {"Vzz_1e21_V_per_m2": 4.39, "asymmetry": 0.92, "isotope": "87Sr", "quadrupole_coupling_size_MHz": 32.4, "highest_NQR_line_MHz": 5.01}, "Ga1": {"Vzz_1e21_V_per_m2": -2.12, "asymmetry": 0.51, "Vzz_axis": "at 20° to its shortest bond (to O)", "isotope": "69Ga", "quadrupole_coupling_size_MHz": 8.77, "highest_NQR_line_MHz": 4.57}, "Ga2": {"Vzz_1e21_V_per_m2": 3.25, "asymmetry": 0.3, "Vzz_axis": "at 75° to its shortest bond (to O)", "isotope": "69Ga", "quadrupole_coupling_size_MHz": 13.4, "highest_NQR_line_MHz": 6.81}, "Ge1": {"Vzz_1e21_V_per_m2": 2.66, "asymmetry": 0.2, "isotope": "73Ge", "quadrupole_coupling_size_MHz": 12.6, "highest_NQR_line_MHz": 2.09}, "Ge2": {"Vzz_1e21_V_per_m2": -1.95, "asymmetry": 0.43, "isotope": "73Ge", "quadrupole_coupling_size_MHz": 9.22, "highest_NQR_line_MHz": 1.51}, "O1": {"Vzz_1e21_V_per_m2": 9.47, "asymmetry": 0.81, "isotope": "17O", "quadrupole_coupling_size_MHz": 5.86, "highest_NQR_line_MHz": 1.6}, "O2": {"Vzz_1e21_V_per_m2": 8.48, "asymmetry": 0.87, "isotope": "17O", "quadrupole_coupling_size_MHz": 5.25, "highest_NQR_line_MHz": 1.42}, "O3": {"Vzz_1e21_V_per_m2": 9.77, "asymmetry": 0.8, "isotope": "17O", "quadrupole_coupling_size_MHz": 6.05, "highest_NQR_line_MHz": 1.65}, "O4": {"Vzz_1e21_V_per_m2": 8.66, "asymmetry": 0.74, "isotope": "17O", "quadrupole_coupling_size_MHz": 5.36, "highest_NQR_line_MHz": 1.48}, "O5": {"Vzz_1e21_V_per_m2": 10.5, "asymmetry": 0.49, "isotope": "17O", "quadrupole_coupling_size_MHz": 6.48, "highest_NQR_line_MHz": 1.87}, "O6": {"Vzz_1e21_V_per_m2": 9.75, "asymmetry": 0.87, "isotope": "17O", "quadrupole_coupling_size_MHz": 6.04, "highest_NQR_line_MHz": 1.63}, "O7": {"Vzz_1e21_V_per_m2": 8.85, "asymmetry": 0.82, "isotope": "17O", "quadrupole_coupling_size_MHz": 5.48, "highest_NQR_line_MHz": 1.49}, "O8": {"Vzz_1e21_V_per_m2": 9.23, "asymmetry": 0.89, "isotope": "17O", "quadrupole_coupling_size_MHz": 5.71, "highest_NQR_line_MHz": 1.54}}}, "ground_state": {"method": "r²SCAN", "program": "dft", "energy_above_hull_meV_per_atom": 0, "magnetic_order": "none"}, "notes_on_the_results": {"notes": ["By Löwdin's projections, Ga1's p orbital along the axis of Vzz holds 0.41 electrons, and the two across it 0.40 each on average; Ga2's p orbital along the axis of Vzz holds 0.40 electrons, and the two across it 0.42 each on average. These counts move charge from anions to cations, so they compare only between sites with like neighbours, and to about 0.03 electron. In our tests an imbalance of under 0.2 electron followed the gradient poorly.", "Where the asymmetry is near 1, Vzz's sign and axis say little."]}, "run_times": {"this_property": ["r²SCAN single point with electric field gradients (52 atoms, 54 k-points): 29 s on 16 vCPUs (AMD EPYC).", "r²SCAN single point (52 atoms, 54 k-points): 45 s on 16 vCPUs (AMD EPYC).", "Together these used 20 vCPU-minutes."]}}